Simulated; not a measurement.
{"formula": "MgPdZn", "space_group": "Cmcm", "property": "electric field gradients and quadrupole couplings", "method": {"name": "r²SCAN", "program": "our DFT code", "known_error": "In our tests on 74 crystals, 83 quadrupole couplings of various elements lay typically 10% from the measured ones, and within 25% four times in five, though small ones can be far off."}, "notes": ["The gradients are for atoms at rest. Vzz is the tensor's principal value of largest size. A coupling is the size of eQVzz/h, for the isotope's tabulated quadrupole moment Q (Stone, IAEA, INDC(NDS)-0833, 2021).", "The gradient at Pd is what is left of large parts that cancel. In our repeats of gradients over 0.3 × 10²¹ V/m² that passed our other checks, our DFT code's and VASP's sizes differed by over a quarter at 3 of 36 sites of Pd and 12 of 55 of Pt."], "caution": "Some of these results are doubtful; see the notes after them.", "values": {"sites": {"Mg": {"Vzz_1e21_V_per_m2": 0.98, "asymmetry": 0.41, "isotope": "25Mg", "quadrupole_coupling_size_MHz": 4.73, "highest_NQR_line_MHz": 1.38}, "Pd": {"Vzz_1e21_V_per_m2": -4.15, "asymmetry": 0.49, "isotope": "105Pd", "quadrupole_coupling_size_MHz": 66.2, "highest_NQR_line_MHz": 19.1}, "Zn": {"Vzz_1e21_V_per_m2": -2.71, "asymmetry": 0.23, "Vzz_axis": "along b", "isotope": "67Zn", "quadrupole_coupling_size_MHz": 7.99, "highest_NQR_line_MHz": 2.37}}}, "structure": {"cell": {"a": 3.575, "b": 12.574, "c": 4.064}, "sites": [["Mg", "4c", 0, 0.0812, 0.25], ["Pd", "4c", 0, 0.406, 0.25], ["Zn", "4c", 0, 0.7505, 0.25]], "relaxed_in": "r²SCAN", "starting_structure": "a calculated one from the Alexandria database"}, "ground_state": {"method": "r²SCAN", "program": "our DFT code", "energy_above_hull_meV_per_atom": 21, "magnetic_order": "none"}, "notes_on_the_results": {"notes": ["At Mg and Pd, a coarser mesh of k-points may change the gradient by up to a quarter, or by 0.04 × 10²¹ V/m² where it is small.", "The remaining notes are on the crystal's structure and ground state.", "Learned potentials relaxed some other structures of this formula and put them higher, and DFT didn't calculate them, so one may still be lower."]}, "run_times": {"this_property": ["Our DFT code, r²SCAN single point with electric field gradients (6 atoms, 4,500 k-points): 17 s on 16 vCPUs (AMD EPYC).", "Our DFT code, r²SCAN single point with electric field gradients (6 atoms, 2,000 k-points): 30 s on 4 vCPUs (AMD EPYC).", "Together these used 6.5 vCPU-minutes."]}}